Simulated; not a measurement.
{"formula": "Ru", "space_group": "Fmm2", "property": "Bader charges", "method": {"name": "r²SCAN, with Bader's analysis of the density", "program": "our DFT code", "known_error": "In our tests on over 100 crystals, our DFT code's and VASP's mean charges of an element differed by 0.01 e in the median, and by about 0.3 e at most, in perchlorates, where our DFT code's match a calculation with all the electrons."}, "notes": ["Sites are numbered by element in the order of the structure's list, and are given only where an element's atoms differ by 0.05 e or more.", "A Bader charge is not an oxidation state: in a salt it's usually smaller, and in an alloy it also counts how the atoms share the space.", "Our own script averages the atoms' charges, and gives any maximum of the density on a bond between two like atoms of a non-metal or metalloid to those atoms.", "Electrons between the atoms, as in an electride, count as an atom's unless the density has a maximum there."], "values": {"mean_charges_e": {"Ru": 0.0}, "charges_of_unlike_sites_e": {"Ru1": 0.04, "Ru2": -0.02}, "mean_basin_volumes_Å3": {"Ru": 13.7}}, "structure": {"cell": {"a": 2.702, "b": 13.008, "c": 4.66}, "sites": [["Ru", "4a", 0, 0, 0], ["Ru", "8c", 0, 0.161, 0.3253]], "relaxed_in": "r²SCAN", "starting_structure": "a calculated one from the Alexandria database"}, "ground_state": {"method": "r²SCAN", "program": "our DFT code", "energy_above_hull_meV_per_atom": 116, "magnetic_order": "none"}, "notes_on_the_results": {"notes": ["The remaining notes are on the crystal's structure and ground state.", "Another structure of this formula, a measured one (COD 9017842) in space group P6_3/mmc, lies 114 meV per atom below the crystal."]}, "run_times": {"this_property": ["Our DFT code, r²SCAN single point with Bader charges (3 atoms, 5,145 k-points): 39 s on 4 vCPUs (AMD EPYC)."]}}